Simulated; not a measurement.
{"formula": "CuInF5", "space_group": "C2/c", "property": "lattice thermal conductivity", "of": {"temperature_K": 300}, "method": {"name": "the phonons' Boltzmann equation by relaxation times, with three-phonon and isotope scattering but none by spins, and wave-like tunnelling between branches, on forces from r²SCAN", "program": "The DFT code and phono3py 4.13, with our own scripts for the force constants", "known_error": "In our tests near 300 K, some in PBEsol, crystals that were too anharmonic for this method or had imaginary modes came out at 0.3 to 4 times the measured value."}, "notes": ["The crystal is taken as perfectly ordered, and any mixing of its elements on one kind of site, as in a solid solution, would usually lower the conductivity, and greatly if their masses differ widely.", "The forces are those of the antiferromagnetic state that was calculated, at 0 K. Heat that the spins carry is left out, and so is their scattering of phonons. That scattering would lower the lattice's part, above all where the spins are disordered. In our test at 300 K, MnF₂, MnO and MnTe, and NiO and Fe₂O₃ with a U, came out at 0.7 to 1.4 times their measured conductivities, but Cr₂O₃ at 3.4 times.", "An element's sites are numbered in the order in which the structure lists them.", "Wavevectors q are in the reciprocal axes of the conventional cell.", "The remaining notes are on the crystal's structure and ground state.", "r²SCAN can choose the wrong magnetic order, or give one to a crystal that really has none."], "caution": "Some of these results are doubtful; see the notes after them.", "structure": {"cell": {"a": 8.337, "b": 6.993, "c": 6.89, "beta": 111.5}, "sites": [["Cu", "4a", 0, 0, 0], ["In", "4e", 0, 0.4427, 0.25], ["F", "4e", 0, 0.1229, 0.25], ["F", "8f", 0.0209, 0.3291, 0.9631], ["F", "8f", 0.2352, 0.0571, 0.6347]], "relaxed_in": "r²SCAN", "starting_structure": "a calculated one from the Alexandria database"}, "values": {"conductivity_W_per_m_K": null}, "ground_state": {"method": "r²SCAN", "program": "dft", "energy_above_hull_meV_per_atom": 33, "magnetic_order": "antiferromagnetic"}, "notes_on_the_results": {"notes": ["The conductivity isn't settled, since the fitted force constants give imaginary phonons, among them one of 13i cm⁻¹ at q = (1/2, 1/2, 0) (in the Brillouin zone of C2/c), with 99% of its kinetic energy on F (57% on F3 and 25% on F1), so the crystal may be unstable at 0 K in this method, though the error from the fit or the k-points can be as large in a soft mode.", "With the imaginary modes simply left out, phono3py gives 1.7 W/(m K) at 300 K, as a mean over directions, with principal values from 1.1 to 2.1. That is by relaxation times and tunnelling, and without four-phonon scattering. It may be far off, and counts as no value. In our test in DFT, five real crystals with modes of up to 110i cm⁻¹ came out at 0.3 to 1.9 times their measured conductivities.", "In its harmonic spectrum, by frozen waves, a mode at Γ or on the zone's boundary is too soft, beside the calculation's noise, to be sure of its frequency or that it's real.", "The remaining notes are on the crystal's structure and ground state.", "Without a U, the gap in r²SCAN of a compound with moments on an open d shell can be several times too narrow."]}, "run_times": {"this_property": ["Drawing of randomly displaced supercells: 3 s on 4 vCPUs (AMD EPYC).", "r²SCAN single point, 54 runs (spin-polarised): from 27 s (84 atoms, 2×2×2 k-mesh) to 2.6 min (140 atoms, 12 k-points) on 16 vCPUs (AMD EPYC), summing to 57 min.", "PBEsol+U single point, 2 runs (28 atoms, 24 k-points, spin-polarised): 15 to 16 s each on 4 vCPUs (AMD EPYC).", "PBEsol+U single point (28 atoms, 120 k-points, spin-polarised): 21 s on 16 vCPUs (AMD EPYC).", "PBEsol+U search for the lowest filling of the orbitals (28 atoms, 12 k-points, spin-polarised, light settings): 30 s on 4 vCPUs (AMD EPYC).", "PBEsol+U relaxation (28 atoms, 24 k-points, spin-polarised, 6 steps): 17 s on 16 vCPUs (AMD EPYC).", "PBEsol+U single point with band energies, 4 runs (28 atoms, 120 k-points, spin-polarised): from 19 s (bands at 10 k-points) to 39 s (bands at 85 k-points) on 16 vCPUs (AMD EPYC), summing to 1.9 min.", "PBEsol+U DFPT permittivity and Born charges with their ground state (28 atoms, 24 k-points, further k-points of its own for the field's response, spin-polarised): 38 s on 16 vCPUs (AMD EPYC).", "phono3py, harmonic phonons, after a fit of force constants to given forces (14 atoms, 490 q-points): 75 s on 16 vCPUs (AMD EPYC).", "phono3py, phonon Boltzmann transport by relaxation times with three-phonon scattering, after a fit of force constants to given forces (14 atoms, 490 q-points): 3.1 min on 16 vCPUs (AMD EPYC).", "Together these used 17 vCPU-hours."]}}